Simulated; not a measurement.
{"formula": "Mg2WMoO6", "space_group": "P2_1/c", "property": "electric field gradients and quadrupole couplings", "method": {"name": "r²SCAN+U (U = 3 eV on W and 2.7 eV on Mo)", "program": "dft", "known_error": "In our tests on 74 crystals, none a known magnet or with a U, 83 quadrupole couplings lay typically 10% from the measured ones, but small ones can be far off, and in four salts with nearly degenerate d orbitals Fe's Mössbauer splittings were mostly 1.6 to 3 times too large."}, "notes": ["The gradients are for atoms at rest. Vzz is the tensor's principal value of largest size. A coupling is the size of eQVzz/h, for the isotope's tabulated quadrupole moment Q (Stone, IAEA, INDC(NDS)-0833, 2021). A site's number counts its element's sites in the structure's order.", "Spin–orbit coupling is left out, which can move the gradients at and beside W. In our tests it moved some heavy elements' by next to nothing, and Bi's in Bi₂Se₃ by over half.", "We haven't compared a gradient at W with measurement, so the known error doesn't cover it.", "The gradients are those of the magnetic state, whose order, uneven filling of the orbitals or slight distortion can give a site a gradient or an asymmetry that the structure's symmetry forbids. Where it makes a site's atoms differ, the largest is given. An NQR line leaves out the hyperfine field of that order, which would split it.", "The remaining notes are on the crystal's structure and ground state.", "The gap in r²SCAN+U may be too narrow, but a U on Mo or W can also open a gap in a crystal that is really a metal.", "The magnetic orders were compared without spin–orbit coupling, which is strong on W, and can change which is lowest.", "r²SCAN+U can choose the wrong magnetic order, or give one to a crystal that really has none."], "caution": "The crystal's structure or ground state is in some doubt; see the notes after the results.", "values": {"sites": {"Mg": {"Vzz_1e21_V_per_m2": -2.07, "asymmetry": 0.15, "Vzz_axis": "at 39° to its shortest bond (to O)", "isotope": "25Mg", "quadrupole_coupling_size_MHz": 9.98, "highest_NQR_line_MHz": 2.98}, "W": {"Vzz_1e21_V_per_m2": 18.8, "asymmetry": 0.29}, "Mo": {"Vzz_1e21_V_per_m2": 5.19, "asymmetry": 0.2, "isotope": "95Mo", "quadrupole_coupling_size_MHz": 2.76, "highest_NQR_line_MHz": 0.821}, "O1": {"Vzz_1e21_V_per_m2": 3.74, "asymmetry": 0.46, "isotope": "17O", "quadrupole_coupling_size_MHz": 2.32, "highest_NQR_line_MHz": 0.669}, "O2": {"Vzz_1e21_V_per_m2": 2.75, "asymmetry": 0.53, "isotope": "17O", "quadrupole_coupling_size_MHz": 1.7, "highest_NQR_line_MHz": 0.486}, "O3": {"Vzz_1e21_V_per_m2": 4.32, "asymmetry": 0.43, "isotope": "17O", "quadrupole_coupling_size_MHz": 2.67, "highest_NQR_line_MHz": 0.775}}}, "structure": {"cell": {"a": 5.242, "b": 5.377, "c": 9.264, "beta": 124.12}, "sites": [["Mg", "4e", 0.2685, 0.0354, 0.7583], ["W", "2a", 0, 0, 0], ["Mo", "2d", 0.5, 0, 0.5], ["O", "4e", 0.081, 0.1844, 0.4189], ["O", "4e", 0.2612, 0.6618, 0.4444], ["O", "4e", 0.3674, 0.098, 0.2407]], "relaxed_in": "r²SCAN+U (U = 3 eV on W and 2.7 eV on Mo)", "starting_structure": "a calculated one from the Alexandria database"}, "ground_state": {"method": "r²SCAN+U", "program": "dft", "energy_above_hull_meV_per_atom": 83, "magnetic_order": "ferromagnetic"}, "notes_on_the_results": {"notes": ["Among the atoms of Mg, Vzz lies along 2 different directions.", "The remaining notes are on the crystal's structure and ground state.", "Another structure of this formula, one from the Materials Project in space group P1, lies 24 meV per atom below the crystal.", "The lowest calculated mixture of competing phases rests on the fitted energy of W, with which that metal's compounds are usually off by 0.1 eV for each of its atoms, and seldom by over 0.3. Alloys and other metal-rich compounds of W are left out in r²SCAN+U, and one of them might lower the mixture.", "The electrons with a U may settle in several states, and this is the lowest that a search found in this cell."]}, "run_times": {"this_property": ["r²SCAN+U single point with electric field gradients (20 atoms, 200 k-points, spin-polarised): 26 s on 16 vCPUs (AMD EPYC)."]}}